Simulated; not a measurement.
{"formula": "Cs2AgF4", "space_group": "Cmce", "property": "relaxed structure and ground state", "method": {"name": "vdW-DF2", "program": "VASP 6.6.1", "in_general": "The crystal is relaxed with density functional theory in VASP, a plane-wave PAW code, using vdW-DF2, a nonlocal van der Waals functional, with spin. DFT starts from a learned potential's guess (PET-MAD or PET-OMat) where that lies near the starting structure, and from the starting structure too where the guess goes far. A few collinear magnetic orders are tried wherever a moment survives, and the relaxation keeps the starting symmetry unless such an order lowers it. All this is at 0 K, for perfectly ordered crystals, without zero-point energy, spin–orbit coupling or a Hubbard U. VASP gives the energies, forces and stresses, and our own optimiser moves the atoms and the cell, with the stress corrected for the finite cutoff.", "caveats": ["An early structure has it in I4/mmm. This is the accepted orthorhombic one, with long and short Ag–F bonds in each layer."]}, "values": {"volume_Å3_per_atom": 22.86, "density_g_per_cm3": 4.67, "formation_energy_eV_per_atom": -2.375, "band_gap_eV": 0.25, "least_direct_gap_eV": 0.82, "magnetic_order": "ferromagnetic", "net_spin_moment_μB_per_formula_unit": 1.0, "largest_atomic_spin_moment_μB": 0.52}, "structure": {"cell": {"a": 14.676, "b": 6.604, "c": 6.604}, "sites": [["Cs", "8d", 0.356, 0, 0], ["Ag", "4a", 0, 0, 0], ["F", "8d", 0.1516, 0, 0], ["F", "8f", 0, 0.2326, 0.2328]], "relaxed_in": "vdW-DF2", "starting_structure": "a calculated one from the Materials Project", "before_relaxation": {"space_group": "Cmce", "cell": {"a": 14.291, "b": 6.435, "c": 6.434}, "sites": [["Cs", "8d", 0.3566, 0, 0], ["Ag", "4a", 0, 0, 0], ["F", "8d", 0.1494, 0, 0], ["F", "8f", 0, 0.2325, 0.2307]]}}, "notes_on_the_results": {"notes": ["Relaxed Cs₂AgF₄: space group Cmce, 14 atoms in the primitive cell, 22.86 Å³ per atom, 4.67 g/cm³", "Neighbours: Cs has 9 F (1 at 3.00, 4 at 3.15 and 4 at 3.30 Å). Ag has 6 F (2 at 2.17, 2 at 2.22 and 2 at 2.50 Å) [AgF₆ octahedron, uneven bonds]. F1 has 1 Ag at 2.22 Å and 5 Cs (1 at 3.00 and 4 at 3.30 Å). F2 has 2 Ag at 2.17 and 2.50 Å (180° apart) and 4 Cs at 3.15 Å. The shortest Cs–Ag distance is 3.92 Å.", "DFT ends in this structure both from the starting structure and from a learned potential's guess.", "Formation energy: −2.375 eV per atom, from bcc Cs (space group Im-3m), fcc Ag (space group Fm-3m) and F₂ molecules.", "Magnetism: undecided, since the lowest states are too close to rank with confidence. One has opposed spins and no net moment, and the results here are for another, which is ferromagnetic, with a net moment of 1.00 μB per formula unit (μ₀M = 0.073 T). The pairs that F bridges at over 140° are Ag–F–Ag at 4.67 Å (180°). The moments within atomic spheres, whose radii are about 0.4 of each atom's shortest bond and so grow with it, are Ag 0.52, F1 0.11, F2 0.12 μB.", "This is the lowest state found from nine collinear starts. On the structure relaxed from parallel spins, rougher runs with fewer k-points give the states these energies in meV per Ag, by the share of Ag–Ag pairs that are opposed: none at 4.67 Å, none at 6.60 Å and all at 8.05 Å, −3.7; parallel, 0; half at 4.67 Å, half at 6.60 Å and none at 8.05 Å, 0.0; half at 4.67 Å, half at 6.60 Å and half at 8.05 Å, +0.2; all at 4.67 Å, none at 6.60 Å and all at 8.05 Å, +18.5. With the full k-points, and relaxed only where that promised a gain, the best other state lies 0.2 meV per Ag higher. The list leaves out further states, from +0.3 up.", "Band gap (vdW-DF2): 0.25 eV, from the top of the valence bands at Γ in the majority spin to the bottom of the conduction bands at the zone-boundary point k = (1, 0, 0.5) in the other. The least direct gap within one spin is 0.82 eV, at a point near k = (0, 0.2, 0.24). Here k is in the reciprocal axes of the conventional cell."]}, "run_times": {"this_calculation": ["VASP, vdW-DF2 single point, 10 runs (14 atoms): from 39 s (36 k-points, light settings) to 5.1 min (96 k-points, spin-polarised) on 16 vCPUs, summing to 25 min.", "VASP, vdW-DF2 single point, 8 runs (28 atoms, spin-polarised): from 3.6 min (24 k-points, light settings) to 13 min (32 k-points) on 32 vCPUs, summing to 52 min.", "The learned potential PET-OMat, finite-difference Hessian to precondition DFT's relaxation, 2 runs (14 atoms): 11 to 12 s each on 4 vCPUs (AMD EPYC).", "VASP, vdW-DF2 relaxation, 2 runs (14 atoms, spin-polarised): 6.9 min (16 k-points, 5 steps) and 23 min (72 k-points, 7 steps) on 16 vCPUs (Intel Xeon).", "VASP, vdW-DF2 single point with band energies (14 atoms, 72 k-points, bands at 164 k-points, spin-polarised): 15 min on 16 vCPUs (AMD EPYC).", "Together these used 46 vCPU-hours."]}}